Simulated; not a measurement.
{"formula": "NaLiSn2Br6", "space_group": "R3", "property": "spin–orbit splittings at the band edges", "method": {"name": "r²SCAN with spin–orbit coupling", "program": "dft", "known_error": "In our tests on 11 semiconductors with no atom heavier than tellurium, r²SCAN's split-off energies were typically 5% under the measured ones (in Carrier and Wei, arXiv:cond-mat/0403409), while its gaps are usually too narrow, and its spin splittings have had only one test against measurement (Sakano et al., arXiv:1205.3005)."}, "notes": ["The bands, and so the gap, were made self-consistent with spin–orbit coupling, with no atom moved.", "Coordinates of k are in the reciprocal axes of the conventional cell.", "The remaining notes are on the crystal's structure and ground state.", "The gap of a halide in r²SCAN+rVV10 is typically 25 to 35% too narrow, by our tests.", "With spin–orbit coupling a gap in r²SCAN+rVV10 is usually too narrow, so it needn't be nearer the real one than the gap without."], "values": {"r²SCAN_gap_without_the_coupling_eV": 2.96, "r²SCAN_gap_with_the_coupling_eV": 2.79, "valence_top_at": "near k = (0.04, 0, 0.04)", "conduction_bottom_at": "near k = (0.06, 0.06, 0)", "valence_spin_splitting_meV": 23, "valence_spin_splitting_coefficient_α_eV_Å": 0.28, "conduction_spin_splitting_meV": 100, "conduction_spin_splitting_coefficient_α_eV_Å": 0.56}, "structure": {"cell": {"a": 7.388, "c": 19.436}, "sites": [["Na", "3a", 0, 0, 0], ["Li", "3a", 0, 0, 0.4994], ["Sn", "3a", 0, 0, 0.3104], ["Sn", "3a", 0, 0, 0.811], ["Br", "9b", 0.0576, 0.3407, 0.5678], ["Br", "9b", 0.0619, 0.7007, 0.0715]], "relaxed_in": "r²SCAN+rVV10", "starting_structure": "a calculated one from the Alexandria database"}, "ground_state": {"method": "r²SCAN+rVV10", "program": "dft", "energy_above_hull_meV_per_atom": 33, "magnetic_order": "none"}, "notes_on_the_results": {"notes": ["Without the coupling, neither edge is a threefold level that lies clear of the other bands, so no split-off energy is given.", "Spins at the valence edge: the band's two branches lie 23 meV apart. The edge lies 0.043 Å⁻¹ from Γ, where time reversal makes them meet, and 4.2 meV higher than the band there. Near Γ they part by 2αk, with a linear coefficient α of 0.28 eV Å across [0 0 1] and next to nothing along it. The spins circle round the point at right angles to k, in Rashba's pattern. Their component along any one axis makes up at most 50% of their squared length, with each direction of k weighted by its splitting squared. Rashba's pattern makes up 99% of the spins' squared length, with the same weights.", "Spins at the conduction edge: the band's two branches lie 101 meV apart. The edge lies 0.106 Å⁻¹ from Γ, where time reversal makes them meet, and 35 meV lower than the band there. Near Γ they part by 2αk, with a linear coefficient α of 0.56 eV Å across [0 0 1] and 0.34 along it. The spins keep mostly to one axis, along [0 0 1]. Their component along it makes up 100% of their squared length, with each direction of k weighted by its splitting squared. But the spin–orbit field that splits the branches keeps less to one axis than the spins do, since they follow it more fully along some axes than along others. The field's share, which is the largest α² over the sum of α² along α's three principal axes, is 42%, and counts as the overall share. Rashba's pattern makes up 0% of the spins' squared length, with the same weights."]}, "run_times": {"this_property": ["r²SCAN single point, 2 runs (10 atoms): 9 s (3×3×3 k-mesh) and 29 s (5×5×5 k-mesh) on 4 vCPUs (Intel Xeon).", "r²SCAN single point with band energies, 3 runs (10 atoms, 3×3×3 k-mesh): from 12 s (bands at 15 k-points) to 38 s (bands at 41 k-points) on 4 vCPUs (Intel Xeon), summing to 65 s.", "r²SCAN+SOC single point with band energies (10 atoms, 3×3×3 k-mesh, with a search for the band edges over many further k-points): 50 s on 16 vCPUs (Intel Xeon).", "Together these used 20 vCPU-minutes."]}}